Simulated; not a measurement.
{"formula": "V3O4F2", "space_group": "Pmn2_1", "property": "spontaneous polarisation and its reversal", "method": {"name": "r²SCAN+U (U = 1 eV on V), by the Berry phase along a path from a relaxed non-polar structure, at 0 K", "program": "The DFT code, with our own scripts for that structure, the path, the branch and the barrier", "known_error": "The error of these figures isn't known, since our tests against measurement counted no such run."}, "notes": ["Of six far references that were found, DFT was given only the nearest two.", "References were sought only in the crystal's primitive cell. An antipolar order that needs a larger cell wasn't tried, and could lie far lower, even below the crystal.", "The search can miss a real ferroelectric, as in our tests it did NaNO₂, which reverses by turning its groups.", "The remaining notes are on the crystal's structure and ground state.", "In our tests on oxides, the gap in r²SCAN with a U missed measured ones by 0.5 eV on average, and was about as often too wide as too narrow.", "r²SCAN+U can choose the wrong magnetic order, or give one to a crystal that really has none."], "caution": "Some of these results are doubtful; see the notes after them.", "structure": {"cell": {"a": 3.017, "b": 4.606, "c": 13.656}, "sites": [["V", "2a", 0, 0.1911, 0], ["V", "2a", 0, 0.2548, 0.3271], ["V", "2a", 0, 0.3034, 0.6513], ["O", "2a", 0, 0.5235, 0.0913], ["O", "2a", 0, 0.5521, 0.7566], ["O", "2a", 0, 0.9292, 0.8926], ["O", "2a", 0, 0.9911, 0.5653], ["F", "2a", 0, 0.5828, 0.4273], ["F", "2a", 0, 0.9253, 0.2254]], "relaxed_in": "r²SCAN+U (U = 1 eV on V)", "starting_structure": "a calculated one from the Materials Project"}, "values": {"spontaneous_polarisation_μC_per_cm2": null, "switching_barrier_upper_bound_meV_per_atom": null, "polar_well_depth_upper_bound_meV_per_atom": null, "ideal_switching_field_upper_bound_MV_per_cm": null}, "ground_state": {"method": "r²SCAN+U", "program": "dft", "energy_above_hull_meV_per_atom": 16, "magnetic_order": "ferromagnetic"}, "notes_on_the_results": {"notes": ["Those differ slightly, which adds to the error of any difference between the runs, and can by itself fail a check.", "This run failed a check, so its figures are only in these notes, as calculated, and aren't given as values. The route that was found is so long and so high that it says little of the crystal's own polarisation.", "The polarisation came out as 102 μC/cm², along −c. The polarisation is the change from the reference, a non-polar structure halfway to the reversed crystal, on the one branch that the Berry phase follows over 11 points of a path from there to the crystal, which are interpolated and not relaxed. It is the charge that this route carries, and one that moves other atoms, or turns whole molecules, can give another size or the opposite sign.", "Relaxed with its symmetry held, the reference has space group P2/c, and came out 272 meV per atom above the crystal.", "With its own axes and origin, it has a = 3.653 Å, b = 4.787 Å, c = 11.343 Å and beta = 106.32°, with V at 2e (0, 0.2644, 0.25), V at 4g (0.3087, 0.1934, 0.5788), O at 4g (0.1707, 0.0081, 0.411), O at 4g (0.1845, 0.4939, 0.1664), F at 2b (0.5, 0.5, 0) and F at 2f (0.5, 0.9924, 0.25).", "From the reference to the crystal, the crystal's sites move along the polarisation by V1 +0.41, V2 +0.62, V3 +0.68, O1 +0.36, O2 +0.39, O3 −0.41, O4 −0.34, F1 +0.33 and F2 −0.33 Å, measured from the mean of the F atoms. The largest shift in any direction is 0.81 Å, of V.", "Barrier to reversal: at most 314 meV per atom, at 65% of the way from the crystal to the reference. The points between the two are interpolated and not relaxed, so the hump may be far smaller or absent on a better path, and another route could be easier. Without the hump, the barrier would be the reference's own height.", "Ideal switching field: at most 117 MV/cm, from the path's steepest slope of the energy against the polarisation, with the whole crystal turning over at once. Real crystals switch at far lower fields, by moving the walls between domains, if they don't break down first.", "The path has a gap at every point that was calculated, and the reference's is 0.60 eV.", "The search found only far references, which take a large shear, or a shift of over 1.2 Å for some atom or 0.56 Å as a root mean square. A real crystal may well not switch by so long a route.", "With a U this crystal's electrons have several states, which weren't searched again in the reference. That could therefore lie lower, so its energy, the well's depth and the field aren't given as values. Where a reference slides back into the crystal, it is relaxed again from a symmetric filling of the orbitals, which can leave it tens of meV per atom too high.", "A path with a barrier of over 300 meV per atom doesn't show that a field could reverse the crystal.", "The remaining notes are on the crystal's structure and ground state.", "Another structure of this formula, one from the Materials Project in space group Pmn2_1 too but with its atoms arranged differently, lies 15 meV per atom below the crystal."]}, "run_times": {"this_property": ["The learned potential PET-OMat, screening of polarisation-switching paths (18 atoms, 6 paths): 47 s on 4 vCPUs (AMD EPYC).", "r²SCAN+U relaxation, 6 runs (18 atoms, spin-polarised): from 23 s (96 k-points, 2 steps) to 3.9 min (112 k-points, 32 steps) on 16 vCPUs (AMD EPYC), summing to 13 min.", "r²SCAN+U single point, 3 runs (18 atoms, spin-polarised): from 32 s (210 k-points) to 89 s (416 k-points) on 16 vCPUs (AMD EPYC), summing to 3.4 min.", "r²SCAN+U single point with band energies, 2 runs (18 atoms, 210 k-points, spin-polarised): 33 s (bands at 10 k-points) and 51 s (bands at 178 k-points) on 16 vCPUs (AMD EPYC).", "r²SCAN+U single point with Berry-phase polarisation, 6 runs (18 atoms, 144 k-points, spin-polarised): 95 s to 2.2 min each on 16 vCPUs (AMD EPYC), summing to 11 min.", "r²SCAN+U single point with Berry-phase polarisation, 5 runs (18 atoms, 144 k-points, spin-polarised): 10 to 34 s each on 16 vCPUs (AMD EPYC), summing to 2.1 min.", "Together these used 8.4 vCPU-hours."]}}